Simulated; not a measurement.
{"formula": "Mo3Te2S4", "space_group": "P3m1", "property": "Seebeck coefficient against doping and temperature", "of": {"carriers": "holes"}, "method": {"name": "Boltzmann equation at a constant relaxation time, on HSE06's bands with spin–orbit coupling, as our own script fitted them to its levels and r²SCAN's", "program": "The DFT code and BoltzTraP2 26.3.1", "known_error": "In our tests on five undoped semimetals at 300 K, it had the wrong sign in two, and missed the measured coefficients by 8 to 79 μV/K, while it gave another, Fe₂VAl, a false gap of about 1 eV. In later tests with the DFT code on ScAs and WSi₂, whose bands overlap by over 1 eV, it had the right signs, and missed their small coefficients by up to 7 μV/K. In our tests on 16 doped crystals with gaps under 1 eV in r²SCAN, it missed 66 measured coefficients by 20 μV/K in the median, and nine in ten by under 70. Our checks add no k-points between the lines that a note describes, so a value can occasionally be off by several times what they show, above all where many bands cross near an edge, as in a supercell."}, "notes": ["Each mass is that of one parabolic band with as many holes and the same conductivity or Seebeck coefficient. Those are of the holes alone, and count the undoped crystal's own among them.", "While one sign of carrier conducts, the coefficient depends on how the relaxation time changes with energy, and not on its length. The second set of values has scattering in proportion to the density of states, which in doped crystals missed measurements by more, nearly always falling short, and sometimes had the wrong sign. Among undoped semimetals it had the measured sign in CoSi, NbP, NbAs, TaAs and ScAs, but on r²SCAN's bands not in Fe₂VAl.", "Doping only moves the Fermi level in the static crystal's bands, which is crude at 10²¹ per cm³. Phonon drag and polarons are left out, and whether the crystal can be so doped or so heated isn't calculated."], "caution": "Some of these results are doubtful; see the notes after them.", "structure": {"cell": {"a": 3.283, "c": 20.191}, "sites": [["Mo", "1a", 0, 0, 0], ["Mo", "1a", 0, 0, 0.3635], ["Mo", "1b", "1/3", "2/3", 0.667], ["Te", "1b", "1/3", "2/3", 0.0941], ["Te", "1b", "1/3", "2/3", 0.9058], ["S", "1a", 0, 0, 0.5917], ["S", "1a", 0, 0, 0.7424], ["S", "1b", "1/3", "2/3", 0.2881], ["S", "1b", "1/3", "2/3", 0.4388]], "relaxed_in": "r²SCAN+rVV10", "starting_structure": "a calculated one from the Alexandria database"}, "values": {"net_doping_per_cm3": [1e+18, 1e+19, 1e+20, 1e+21], "seebeck_coefficient_microvolt_per_K": {"300 K": [4, 4, 2, 10], "600 K": [-2, -2, -1, 15], "900 K": [-10, -10, -7, 14]}, "seebeck_coefficient_with_scattering_by_density_of_states_microvolt_per_K": {"300 K": [-8, -7, -4, 10], "600 K": [-29, -29, -23, 0], "900 K": [-40, -39, -37, -16]}, "seebeck_coefficient_by_axis_microvolt_per_K": {"a": {"300 K": [4, 4, 2, 10], "600 K": [-2, -2, -1, 15], "900 K": [-10, -10, -7, 14]}, "c": {"300 K": [null, null, null, null], "600 K": [null, null, null, null], "900 K": [null, null, null, null]}}, "conductivity_over_relaxation_time_1e18_per_ohm_m_s": {"300 K": [31, 31, 31, 32], "600 K": [31, 31, 31, 33], "900 K": [33, 33, 33, 34]}, "conductivity_over_relaxation_time_by_axis_1e18_per_ohm_m_s": {"a": {"300 K": [47, 47, 47, 48], "600 K": [47, 47, 47, 50], "900 K": [49, 49, 49, 51]}, "c": {"300 K": [null, null, null, null], "600 K": [null, null, null, null], "900 K": [null, null, null, null]}}, "undoped_seebeck_coefficient_microvolt_per_K": {"300 K": 4, "600 K": -2, "900 K": -10}, "undoped_seebeck_coefficient_with_scattering_by_density_of_states_microvolt_per_K": {"300 K": -8, "600 K": -29, "900 K": -40}, "undoped_seebeck_coefficient_by_axis_microvolt_per_K": {"a": {"300 K": 4, "600 K": -2, "900 K": -10}, "c": {"300 K": null, "600 K": null, "900 K": null}}, "undoped_conductivity_over_relaxation_time_1e18_per_ohm_m_s": {"300 K": 31, "600 K": 31, "900 K": 33}, "undoped_conductivity_over_relaxation_time_by_axis_1e18_per_ohm_m_s": {"a": {"300 K": 47, "600 K": 47, "900 K": 49}, "c": {"300 K": null, "600 K": null, "900 K": null}}, "undoped_carriers_of_each_sign_per_cm3": {"300 K": 3.3e+20, "600 K": 3.6e+20, "900 K": 4.3e+20}, "fermi_level_below_the_valence_band_top_eV": {"300 K": [0.07, 0.08, 0.09, 0.23], "600 K": [0.07, 0.07, 0.09, 0.22], "900 K": [0.06, 0.07, 0.08, 0.22]}, "conductivity_mass_in_electron_masses": {"300 K": [0.62, 0.63, 0.64, 0.92], "600 K": [0.72, 0.72, 0.73, 0.99], "900 K": [0.84, 0.84, 0.86, 1.1]}, "seebeck_mass_in_electron_masses": {"300 K": [1.2, 1.2, 1.1, 0.61], "600 K": [1.0, 1.0, 1.0, 0.7], "900 K": [0.94, 0.94, 0.92, 0.74]}, "highest_power_factor_over_relaxation_time_1e10_W_per_m_K2_s": {"300 K": 0.32, "600 K": 0.7, "900 K": 0.64}, "doping_at_that_power_factor_per_cm3": {"300 K": 1e+21, "600 K": 1e+21, "900 K": 1e+21}, "seebeck_coefficient_at_that_power_factor_microvolt_per_K": {"300 K": 10, "600 K": 15, "900 K": 14}, "overlap_of_these_bands_eV": 0.19}, "ground_state": {"method": "r²SCAN+rVV10", "program": "dft", "energy_above_hull_meV_per_atom": 84, "magnetic_order": "none"}, "notes_on_the_results": {"notes": ["The bands are r²SCAN's, corrected by a fit to HSE06's own levels at 51 k-points. Near the edges the fit misses a point that is left out of it by about 14 meV, on average.", "The bands have an overlap of 0.19 eV. A narrow gap or an overlap can change much with the method, and these results with it. HSE06 was made self-consistent on a thin k-mesh, which can widen a narrow gap by about 0.05 eV.", "The sums count the calculated bands' states within 1.2 eV of the band edges, with BoltzTraP2's limit on the Fermi function's argument (fd._FD_XMAX) set to 60. For the second set, our script finds the mean squared velocity at each energy in bins of 0.005 meV, on up to eight randomly shifted k-meshes.", "BoltzTraP2 interpolated the bands from 659 k-points that symmetry leaves distinct, and misses further points near the edges by about 4 meV. The crystal's lattice planes lie up to 20.2 Å apart, so each k-point near a band edge was put on a line of 16 across the zone, at right angles to those planes. As a check, the sums were repeated with lines of half as many, and with a Fourier series that is smoother from one line to the next, and on a coarser mesh of the interpolated bands, each time with other random shifts. That changes the given tables of Seebeck coefficients and conductivities by 1% or less, with a coefficient's size taken as at least 86 μV/K and at most 500. Any that it changes by over 5%, or doesn't give, is null, as is an axis's coefficient wherever its conductivity is. So is any mass or power factor that rests on one, or itself changes by over 10%, or whose best doping isn't settled. The values along an axis are null wherever it conducts under 2% as well as the best, since the fit's errors of a few meV can exceed the bands' own dispersion along it.", "If the real crystal has a gap, even HSE06 may leave it too narrow or closed, since the structure was relaxed without one, which can move the bonds that set it.", "The undoped crystal's own electrons and holes change the coefficient by 10 μV/K or more up to 10²⁰ per cm³ at 300 K, up to 10²¹ at 600 K and up to 10²¹ at 900 K, and the second set's often at heavier doping and lower temperature too. Those values, of which some even have their sign reversed, hang on the overlap, and on giving electrons and holes the same relaxation time.", "The undoped values hang on the overlap, and the coefficient above all on the assumption that electrons and holes have the same relaxation time. At 300 K the two sets disagree even in its sign, so the bands alone don't settle it.", "The values without an axis are for grains of all orientations side by side. It can conduct under 5% as well along c as it does at best, so the coefficient there is of little use, and a few carriers of the other sign can set it.", "The highest power factor is sought among the dopings of 10¹⁷ to 10²¹ per cm³ that give the coefficient the carriers' own sign, and leave the Fermi level within 0.5 eV of the overlap. At 300, 600 and 900 K it is still rising at one of those limits. At 300, 600 and 900 K its coefficient is under 100 μV/K in size, so the carriers' own conduction of heat would leave a poor thermoelectric.", "The remaining notes are on the crystal's structure and ground state.", "The ground state's bands, in r²SCAN+rVV10, touch or overlap only slightly, and that functional can close a real gap."]}, "run_times": {"this_property": ["r²SCAN single point, 3 runs (9 atoms): from 15 s (98 k-points) to 32 s (450 k-points) on 4 vCPUs (Intel Xeon), summing to 63 s.", "r²SCAN single point with band energies, 2 runs (9 atoms, 288 k-points): 10 s (bands at 172 k-points) and 25 s (bands at 481 k-points) on 16 vCPUs (Intel Xeon).", "r²SCAN single point with band energies, 2 runs (9 atoms, 288 k-points): 19 s (bands at 11 k-points) and 25 s (bands at 54 k-points) on 4 vCPUs (Intel Xeon).", "r²SCAN+SOC single point with band energies, 6 runs (9 atoms, 338 k-points): from 23 s (bands at 8 k-points) to 60 s (bands at 83 k-points) on 16 vCPUs (Intel Xeon), summing to 4.0 min.", "Gaussian-process model of a hybrid's correction to the bands, 4 runs: 1 to 2 s each on 4 vCPUs (AMD EPYC), summing to 6 s.", "HSE06+SOC single point with band energies, 3 runs (9 atoms, 25 k-points, light settings): from 4.0 min (bands at 14 k-points) to 7.7 min (bands at 18 k-points) on 16 vCPUs (Intel Xeon), summing to 17 min.", "r²SCAN+SOC single point with band energies, 4 runs (9 atoms, 338 k-points): from 41 s (bands at 104 k-points) to 71 s (bands at 105 k-points) on 16 vCPUs (Intel Xeon), summing to 3.8 min.", "BoltzTraP2, band interpolation and Boltzmann transport, 4 runs (9 atoms, 16 bands): from 34 s (335 irreducible k-points) to 2.6 min (659 irreducible k-points) on 4 vCPUs (Intel Xeon), summing to 6.2 min.", "Together these used 7.3 vCPU-hours."]}}